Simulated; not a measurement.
{"formula": "Ti2RhIrSb2", "space_group": "Pm", "property": "effective masses", "method": {"name": "r²SCAN without spin–orbit coupling or phonons, as the bare bands' conductivity masses, averaged over each edge's carriers at 300 K", "program": "The DFT code and BoltzTraP2 26.3.1", "known_error": "We have no test on the edges of a gap that may lie between d levels, whose masses depend strongly on the functional."}, "notes": ["A carrier's mass is the harmonic mean over directions.", "The distance to the next band is the least at one k-point, among the states within 0.1 eV of the edge.", "Spin–orbit coupling on its heavy atoms can change the masses markedly."], "caution": "The crystal's structure or ground state is in some doubt; see the notes after the results.", "structure": {"cell": {"a": 7.498, "b": 4.329, "c": 14.353, "beta": 100.02}, "sites": [["Ti", "1a", 0, 0, 0], ["Ti", "1a", 0.2494, 0, 0.7491], ["Ti", "1a", 0.4991, 0, 0.4988], ["Ti", "1a", 0.7495, 0, 0.2492], ["Ti", "1b", 0.001, 0.5, 0.4997], ["Ti", "1b", 0.2507, 0.5, 0.2496], ["Ti", "1b", 0.5008, 0.5, 0.0001], ["Ti", "1b", 0.7509, 0.5, 0.7496], ["Rh", "1a", 0.0626, 0, 0.1875], ["Rh", "1a", 0.5629, 0, 0.6869], ["Rh", "1a", 0.8127, 0, 0.4366], ["Rh", "1b", 0.5631, 0.5, 0.1875], ["Ir", "1a", 0.3126, 0, 0.9371], ["Ir", "1b", 0.0624, 0.5, 0.6869], ["Ir", "1b", 0.3123, 0.5, 0.4367], ["Ir", "1b", 0.8128, 0.5, 0.937], ["Sb", "1a", 0.1226, 0, 0.3737], ["Sb", "1a", 0.3754, 0, 0.1258], ["Sb", "1a", 0.6246, 0, 0.8735], ["Sb", "1a", 0.8725, 0, 0.6232], ["Sb", "1b", 0.1256, 0.5, 0.8747], ["Sb", "1b", 0.3777, 0.5, 0.6251], ["Sb", "1b", 0.6274, 0.5, 0.3744], ["Sb", "1b", 0.8758, 0.5, 0.1258]], "relaxed_in": "r²SCAN", "starting_structure": "a calculated one from the Open Quantum Materials Database"}, "values": {"electron_mass_mₑ": 0.72, "electron_masses_by_direction_mₑ": {"along b": 0.71, "at 19° from [101]": 0.72, "at 16° from [10−1]": 0.73}, "electron_density_of_states_mass_mₑ": 1.5, "effective_density_of_conduction_states_at_300_K_per_cm3": 4.7e+19, "conduction_bottom_at": "Γ", "distance_to_the_next_conduction_band_eV": 0.0, "hole_mass_mₑ": 0.98, "hole_masses_by_direction_mₑ": {"at 9° from the normal to the bc plane": 0.99, "across that direction": 0.98}, "hole_density_of_states_mass_mₑ": 3.1, "effective_density_of_valence_states_at_300_K_per_cm3": 1.4e+20, "valence_top_at": "Γ", "distance_to_the_next_valence_band_eV": 0.0}, "ground_state": {"method": "r²SCAN", "program": "dft", "energy_above_hull_meV_per_atom": 0, "magnetic_order": "none"}, "notes_on_the_results": {"notes": ["Three bands meet at the valence top, to within 5 meV.", "The remaining notes are on the crystal's structure and ground state.", "Without spin–orbit coupling, a narrow gap in r²SCAN of a compound of Sb, Te, Hg or Tl can be too wide as well as too narrow."]}, "run_times": {"this_property": ["r²SCAN single point with band energies, 6 runs (24 atoms, 24 k-points): from 28 s (bands at 39 k-points) to 4.7 min (bands at 261 k-points) on 16 vCPUs (AMD EPYC), summing to 16 min.", "BoltzTraP2, band interpolation and Boltzmann transport (24 atoms, 21 bands, 796 irreducible k-points): 34 s on 4 vCPUs (AMD EPYC).", "Together these used 4.3 vCPU-hours."]}}